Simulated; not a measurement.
{"formula": "Ba2Nd2Cu2Ti2O11", "space_group": "P4/mmm", "property": "surface energy and band edges", "of": {"face": "(1 0 1)", "terminations": ["O (out of CuO2), with Nd at 0.43 Å beneath it as cut", "CuO (out of CuO2), with BaO at 0.61 Å beneath it as cut"]}, "method": {"name": "r²SCAN on a slab", "program": "our DFT code"}, "notes": ["The cut shares one plane's atoms unevenly between the two sides, and a face that ends in a whole plane can have very different values.", "The cut breaks 15.7 Ba–O (2.79 to 3.11 Å), 9.4 Nd–O (2.48 to 2.76 Å), 3.1 Cu–O (1.96 Å) and 3.1 Ti–O (1.96 Å) bonds per nm², for the two new faces together.", "The slab's two sides differ, so its energy and stress are their means, and any pair of numbers is in the order of the terminations.", "The slab is bare and stoichiometric. A learned potential (PET-OMat) chose its cut.", "The remaining notes are on the crystal's structure and ground state.", "Nd is calculated as trivalent, with its 4f electrons held in the core, so their moment and levels are left out. Its PAW file is pslibrary's, regenerated with an added f projector that was set by agreement with VASP.", "r²SCAN can choose the wrong magnetic order, or give one to a crystal that really has none."], "caution": "Some of these results are doubtful; see the notes after them.", "structure": {"cell": {"a": 3.907, "c": 15.822}, "sites": [["Ba", "2g", 0, 0, 0.2665], ["Nd", "1a", 0, 0, 0], ["Nd", "1b", 0, 0, 0.5], ["Cu", "2h", 0.5, 0.5, 0.3929], ["Ti", "2h", 0.5, 0.5, 0.1265], ["O", "1c", 0.5, 0.5, 0], ["O", "2h", 0.5, 0.5, 0.243], ["O", "4i", 0, 0.5, 0.1134], ["O", "4i", 0, 0.5, 0.4032]], "relaxed_in": "r²SCAN", "starting_structure": "a measured one from the Crystallography Open Database", "slab": {"atoms": 190, "thickness_A": 19.0, "surface_cell": {"a": 7.81, "b": 16.76, "gamma": 76.5}}}, "values": {"mean_surface_energy_J_per_m2": null, "ionisation_energy_eV": null, "electron_affinity_eV": null}, "ground_state": {"method": "r²SCAN", "program": "our DFT code", "energy_above_hull_meV_per_atom": 0, "magnetic_order_without_4f_moments": "antiferromagnetic"}, "notes_on_the_results": {"notes": ["Those differ slightly, which adds to the error of any difference between the runs, and can by itself fail a check.", "As cut, the slab seems to have an electric field inside, from a polar cut or from charge that passes between its sides, and it wasn't relaxed. Another termination of this face needn't have one. Such a field tilts a slab's levels, and makes its energy depend on its thickness. So its figures are unreliable, and none is given as a value.", "The remaining notes are on the crystal's structure and ground state.", "Without a U, the gap in r²SCAN of a compound with moments on an open d shell can be several times too narrow."], "on_the_method": {"known_error": "None applies, since it gives no value."}}, "run_times": {"this_property": ["The learned potential PET-OMat, first guess at the structure, which DFT may not use (38 atoms): 8 s on 4 vCPUs (Intel Xeon).", "The learned potential PET-OMat, screening and relaxations of candidate slabs, 8 runs: from 8 s (at most 96 atoms) to 9.1 min (at most 200 atoms, 8 faces) on 16 vCPUs, summing to 24 min.", "Our DFT code, r²SCAN relaxation in a fixed cell, 6 runs (spin-polarised, cell with vacuum): from 2.8 min (114 atoms, 6 k-points, 7 steps) to 9.3 min (114 atoms, 21 k-points, 8 steps) on 16 vCPUs, summing to 34 min.", "Our DFT code, r²SCAN single point, 16 runs (spin-polarised): from 35 s (38 atoms, 108 k-points) to 62 min (190 atoms, 8 k-points, cell with vacuum) on 16 vCPUs, summing to 2.3 h.", "Our DFT code, r²SCAN single point, 2 runs (190 atoms, 28 k-points, spin-polarised, cell with vacuum): 58 to 60 min each on 32 vCPUs (Intel Xeon).", "Our DFT code, HSE06 single point with band energies (38 atoms, 16 k-points, bands at 3 k-points, spin-polarised): 7.2 min on 32 vCPUs (AMD EPYC).", "Our DFT code, r²SCAN single point with band energies (38 atoms, 16 k-points, bands at 1 k-point, spin-polarised): 34 s on 4 vCPUs (AMD EPYC).", "Our DFT code, r²SCAN single point with band energies, 2 runs (spin-polarised): 18 s (38 atoms, 36 k-points, bands at 1 k-point) and 25 min (190 atoms, 8 k-points, bands at 17 k-points, cell with vacuum) on 16 vCPUs.", "Our DFT code, HSE06 single point, unfinished (76 atoms, 8 k-points, spin-polarised, cell with vacuum): 5.0 h on 32 vCPUs (Intel Xeon).", "Our DFT code, r²SCAN single point (190 atoms, 8 k-points, spin-polarised, cell with vacuum): 46 min on 32 vCPUs (AMD EPYC).", "Our DFT code, r²SCAN single point, with its SCF unconverged, 2 runs (190 atoms, 28 k-points, spin-polarised, cell with vacuum): 4.4 to 7.9 h each on 32 vCPUs (Intel Xeon).", "Our DFT code, r²SCAN single point, out of memory (190 atoms, 28 k-points, spin-polarised, cell with vacuum): 3 s on 32 vCPUs (Intel Xeon).", "Our DFT code, HSE06 single point, with its SCF unconverged, 2 runs (114 atoms, 3 k-points, spin-polarised, cell with vacuum): 46 to 65 min each on 32 vCPUs (Intel Xeon).", "Together these used 761 vCPU-hours.", "These runs were for 6 cuts of its faces together."]}}